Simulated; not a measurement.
{"formula": "NaMnF3", "space_group": "Pnma", "property": "the elastic constants, and the bulk, shear and Young's moduli", "method": {"name": "small strains, starting from the crystal as relaxed in r²SCAN+D3", "program": "our DFT code", "run_in": "r²SCAN+D3", "as_run": ["Our DFT code strained the relaxed crystal, in r²SCAN+D3."], "in_general": "The cell is strained slightly along each independent direction, its atoms are relaxed, and the elastic constants are read from the stresses, in the ground state's own method and magnetic order. The moduli are Hill's means for a dense polycrystal at 0 K. They say how a perfect crystal gives at first, and nothing of when it yields or breaks. Our DFT code, VASP or ABINIT gives the forces and stresses, and our own scripts fit the constants to them. Outside our DFT code they also relax the atoms, and they correct VASP's stress for its cutoff."}, "notes": ["Our DFT code strained the relaxed crystal, in r²SCAN+D3."], "values": {"bulk_modulus_in_GPa": 69, "shear_modulus_in_GPa": 29, "Young's_modulus_in_GPa": 75}, "structure": {"cell": {"a": 5.733, "b": 7.919, "c": 5.469}, "sites": [["Na", "4c", 0.0632, 0.25, 0.5193], ["Mn", "4a", 0, 0, 0], ["F", "4c", 0.4432, 0.25, 0.3748], ["F", "8d", 0.1952, 0.5658, 0.3101]], "relaxed_in": "r²SCAN+D3", "starting_structure": "a measured one from the Crystallography Open Database"}, "notes_on_the_results": {"notes": ["Elastic constants in GPa (atoms relaxed under strains of about 1%, x along a and y in the plane of a and b): C₁₁ = 129, C₁₂ = 46.0, C₁₃ = 57.8, C₂₂ = 110, C₂₃ = 41.8, C₃₃ = 96.7, C₄₄ = 21.4, C₅₅ = 32.9, C₆₆ = 28.3.", "A polycrystal, by Hill's mean: bulk modulus 68.9 GPa, shear modulus 28.6 GPa, Young's modulus 75.4 GPa, Poisson's ratio 0.32."]}, "run_times": {"this_calculation": ["Our DFT code, r²SCAN+D3 relaxation in a fixed cell for the elastic constants, 7 runs (20 atoms, 72 k-points, spin-polarised): from 11 s to 36 s (both of those: 3 steps) on 16 vCPUs, summing to 2.9 min."]}}